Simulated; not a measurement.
{"formula": "MgNbO3F", "space_group": "C2/m", "property": "relaxed structure and formation energy", "method": {"name": "r²SCAN", "program": "dft", "known_error": "On oxides and halides in our tests, it missed measured formation enthalpies by 0.07 eV per atom and volumes by 1% on average. Its competing phases and elements may have used one too. Put on one zero, their energies agreed within 0.13 meV per atom in nine of ten, but about one magnetic run in fifty ended in another state."}, "notes": ["The hull is built from a list of measured and predicted phases of these elements, in the same method. Most of those were relaxed by a learned potential and then loosely by DFT, which in a few left the potential's cell as it was.", "In our tests the cohesive energies of 22 transition metals missed by 0.4 eV per atom on average, and a compound carries its elements' errors in proportion.", "A label such as O1 counts that element's sites, in the structure's order.", "The formation energy is relative to hcp Mg, bcc Nb, O₂ molecules and F₂ molecules.", "Our list of phases has no other structure of this formula, so none was compared.", "In a wide-gap oxide of Ti, V, Nb, Ta, Mo or W, the gap in r²SCAN is typically 0 to 15% below the measured edge of absorption, by our tests."], "values": {"formation_energy_eV_per_atom": -3.154, "energy_above_hull_meV_per_atom": 49, "cohesive_energy_eV_per_atom": 6.08, "band_gap_eV": 4.89, "gap_is_direct": false, "least_direct_gap_eV": 4.93, "density_g_per_cm3": 3.87, "volume_Å3_per_atom": 13.17, "magnetic_order": "none", "dimensions_of_bonding": 3, "is_polar": false, "nearest_neighbours_Å": {"Nb–O": 1.76, "Mg–F": 1.98}, "neighbours": {"Mg": "2 F at 1.98 Å and 4 O (2 at 2.00, 1 at 2.12 and 1 at 2.28 Å) [MgF₂O₄ octahedron, uneven bonds, angles 74 to 106°]", "Nb": "5 O (4 at 1.76 to 2.02 and 1 at 2.42 Å) and 1 F at 2.24 Å [NbO₅F octahedron, uneven bonds, angles 75 to 105°]", "O1": "1 Nb at 1.82 Å and 2 Mg at 2.00 and 2.12 Å", "O2": "1 Nb at 1.76 Å and 1 Mg at 2.00 Å", "O3": "3 Nb (2 at 2.02 and 1 at 2.42 Å, the nearest two 141° apart) and 1 Mg at 2.28 Å", "F": "2 Mg at 1.98 Å (148° apart) and 1 Nb at 2.24 Å"}, "shortest_distances_of_other_pairs_Å": {"Mg–Mg": 3.11, "Mg–Nb": 3.28, "Nb–Nb": 3.52}, "lowest_mixture_of_other_formulas": [{"formula": "MgNb2O6", "space_group": "Pbcn", "share_of_atoms": 0.75, "formation_energy_eV_per_atom": -2.993, "structure_is_from": "the Materials Project"}, {"formula": "MgF2", "space_group": "P4_2/mnm", "share_of_atoms": 0.25, "formation_energy_eV_per_atom": -3.835, "structure_is_from": "the Materials Project"}], "energy_above_that_mixture_meV_per_atom": 49}, "structure": {"cell": {"a": 12.917, "b": 3.803, "c": 6.692, "beta": 106.01}, "sites": [["Mg", "4i", 0.0975, 0, 0.1972], ["Nb", "4i", 0.1844, 0, 0.7802], ["O", "4i", 0.063, 0, 0.8691], ["O", "4i", 0.1375, 0, 0.5074], ["O", "4i", 0.2661, 0, 0.1528], ["F", "4i", 0.3601, 0, 0.7989]], "relaxed_in": "r²SCAN", "before_relaxation": {"source": "a calculated one from the Open Quantum Materials Database", "space_group": "P-1", "cell": {"a": 3.692, "b": 6.49, "c": 6.705, "alpha": 67, "beta": 87.85, "gamma": 83.89}, "sites": [["Mg", "2i", 0.1637, 0.3035, 0.2054], ["Nb", "2i", 0.2386, 0.1793, 0.773], ["O", "2i", 0.1908, 0.4032, 0.8828], ["O", "2i", 0.235, 0.3203, 0.4842], ["O", "2i", 0.2459, 0.9397, 0.154], ["F", "2i", 0.3024, 0.8408, 0.749]]}}, "notes_on_the_results": {"notes": ["DFT reaches this structure both by itself and after a learned potential has taken the relaxation's first steps. No distortion of lower symmetry was looked for, except any that an order of spins or orbitals brings, so the crystal may be unstable against one.", "The crystal's relaxation began in space group P-1 with 12 atoms in the primitive cell, and ended within 0.03 Å of the higher symmetry of space group C2/m.", "Through its 4 O and 2 F, Mg shares edges with 1 Mg and 3 Nb, and corners with 2 Mg (Mg–F–Mg 148°) and 2 Nb. Through its 5 O and 1 F, Nb shares edges with 3 Mg and 2 Nb, and corners with 2 Mg and 2 Nb (Nb–O–Nb 141°).", "No moments survive from a start with parallel spins.", "The band gap is indirect, from a point near k = (1, 0.33, −0.33) to a point near k = (1, 0.44, 0). The least direct gap lies at a point near k = (0.98, 0.42, −0.03). Here k is in the reciprocal axes of the conventional cell."]}, "run_times": {"relaxation_and_ground_state": ["The learned potential PET-MAD, first guess at the structure, which DFT may not use (12 atoms): 12 s on 4 vCPUs (AMD EPYC).", "r²SCAN single point, 2 runs (12 atoms, spin-polarised): 16 s (60 k-points) and 16 s (72 k-points) on 4 vCPUs (AMD EPYC).", "r²SCAN relaxation, 5 runs (12 atoms): from 7 s (45 k-points, 2 steps) to 19 s (240 k-points, 2 steps) on 16 vCPUs (AMD EPYC), summing to 50 s.", "r²SCAN single point with band energies (12 atoms, 60 k-points, bands at 216 k-points): 9 s on 16 vCPUs (AMD EPYC).", "r²SCAN single point with band energies, 2 runs (12 atoms, 60 k-points): 8 s (bands at 15 k-points) and 16 s (bands at 76 k-points) on 4 vCPUs (AMD EPYC).", "Together these used 20 vCPU-minutes."]}}